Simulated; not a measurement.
{"formula": "Cu2Ga2TeS3", "space_group": "C2", "property": "band gap under pressure", "method": {"name": "r²SCAN, from cells of slightly less and more volume with the shape and atoms relaxed, at 0 K", "program": "dft", "known_error": "In our tests of r²SCAN on nine mostly stiff crystals without moments, the gap's dE/d ln V was on average 1.0 eV from the measured one and its dE/dP 7 meV per GPa, though a soft crystal's error per GPa can be many times that."}, "notes": ["The slopes leave out spin–orbit coupling, which can change them.", "The remaining notes are on the crystal's structure and ground state.", "r²SCAN puts Cu's and Ag's filled d levels too high, so such a compound's gap is typically 0.6 to 1.1 eV too narrow, and can close."], "structure": {"cell": {"a": 12.141, "b": 5.484, "c": 5.513, "beta": 116.31}, "sites": [["Cu", "4c", 0.1382, 0, 0.8629], ["Ga", "4c", 0.1301, 0.5417, 0.3961], ["Te", "2a", 0, 0.2593, 0], ["S", "2b", 0, 0.78, 0.5], ["S", "4c", 0.25, 0.2769, 0.746]], "relaxed_in": "r²SCAN", "starting_structure": "a calculated one from the Open Quantum Materials Database"}, "values": {"gap_slope_with_pressure_meV_per_GPa": 55.0, "gap_slope_with_log_volume_eV": -4.12, "least_direct_gap_slope_with_log_volume_eV": -4.12, "hydrostatic_bulk_modulus_GPa": 74.9}, "ground_state": {"method": "r²SCAN", "program": "dft", "energy_above_hull_meV_per_atom": 42, "band_gap_eV": 0.98, "band_gap_with_spin_orbit_eV": 0.96, "magnetic_order": "none"}, "notes_on_the_results": {"notes": ["With 2% less and more volume (steps of 0.02 in ln V), and the shape and atoms relaxed, the pressure changes by +1.57 and −1.43 GPa, which is a bulk modulus of 74.9 GPa. Each 1% of volume changes a by 0.32%, b by 0.34% and c by 0.35%, and the angles too.", "The r²SCAN gap changes by +83 meV when squeezed and by −82 meV when stretched, so dE/d ln V is −4.12 eV and dE/dP is 55.0 meV per GPa.", "The gap stays direct, so the least direct gap has nearly the same slope."]}, "run_times": {"this_property": ["r²SCAN relaxation in a fixed cell, 7 runs (8 atoms, 245 k-points): from 9 s (1 step) to 22 s (5 steps) on 16 vCPUs (AMD EPYC), summing to 2.0 min.", "r²SCAN single point with band energies, 3 runs (8 atoms, bands at 42 k-points): from 13 s (60 k-points) to 18 s (128 k-points) on 4 vCPUs (AMD EPYC), summing to 48 s.", "Together these used 35 vCPU-minutes."]}}